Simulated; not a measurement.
{"formula": "MgCdGe2As4", "space_group": "I-4", "property": "vacancy", "of": {"defect": "Mg vacancy", "charge": 0}, "method": {"name": "r²SCAN+rVV10 supercell, relaxed in a fixed cell", "program": "dft", "known_error": "In 25 pure metals the vacancy's energy was 0.3 eV from the measured one on average and up to 1.1 eV off, and five vacancies other than O's in compounds with a gap were 0.2 to 1.1 eV too low; no alloy or metallic compound was checked, and of magnetic compounds only two oxides, whose O vacancies were 0.3 and 0.9 eV too high."}, "notes": ["It is in a supercell of 64 atoms that repeats every 11.9 Å.", "In the compound the chemical potential of Mg is at most its element's, and wherever it is lower, the vacancy costs less by as much.", "This functional tends to spread holes that may really be localised, with a distortion and a deep level, and no starting structure was made to localise a single one.", "Only the neutral defect was calculated, though in a crystal with a gap a charged one may cost less."], "caution": "Some of these results are doubtful; see the notes after them.", "structure": {"cell": {"a": 5.949, "c": 11.142}, "sites": [["Mg", "2a", 0, 0, 0], ["Cd", "2c", 0, 0.5, 0.25], ["Ge", "2b", 0, 0, 0.5], ["Ge", "2d", 0, 0.5, 0.75], ["As", "8g", 0.2232, 0.2532, 0.6232]], "relaxed_in": "r²SCAN+rVV10", "starting_structure": "a calculated one from the Open Quantum Materials Database"}, "values": {"formation_energy_with_its_atom_put_in_its_element_eV": 3.1, "the_same_with_no_atom_moved_eV": 3.77, "element_as": "hcp Mg (space group P6_3/mmc)", "change_of_net_moment_muB": 0.0}, "ground_state": {"method": "r²SCAN+rVV10", "program": "dft", "energy_above_hull_meV_per_atom": 6, "magnetic_order": "none"}, "notes_on_the_results": {"notes": ["Relaxing moves the nearest atoms: 4 As by 0.32 Å inwards. The distances that shorten by 0.4 Å or more, to under 3.6 Å, are 4 As–As from 4.16 to 3.60 Å.", "The crystal's gap in r²SCAN+rVV10 is 0.78 eV, and the vacancy leaves 2.0 holes in the valence band or near it. Electrons or holes crowd the band of so small a cell, and an estimate of that, 0.20 eV, has been taken off the energy. Even so, the vacancy's energy can lie 0.5 eV from a lone one's.", "A learned potential (PET-OMat) gave DFT its first guess, and found no other low minimum by pushing the atoms around this vacancy. From the undistorted crystal, DFT reached the same energy. Two further starting structures for DFT had a new bond between two of the vacancy's anions. Those gave no clearly lower form.", "The remaining notes are on the crystal's structure and ground state.", "At its size, the gap in r²SCAN+rVV10 is typically 20 to 40% too narrow, by our tests, and can be under half the real one."]}, "run_times": {"this_property": ["The learned potential PET-OMat, relaxations of a supercell with a vacancy (63 atoms, 1 defect position): 32 s on 16 vCPUs (AMD EPYC).", "r²SCAN+rVV10 relaxation in a fixed cell, 5 runs (9 k-points): from 32 s (64 atoms, 4 steps) to 98 s (63 atoms, 8 steps) on 16 vCPUs (AMD EPYC), summing to 4.6 min.", "r²SCAN+rVV10 single point, 10 runs (63 atoms): from 26 s (9 k-points) to 1.8 min (9 k-points, spin-polarised) on 16 vCPUs (AMD EPYC), summing to 12 min.", "r²SCAN+rVV10 single point (8 atoms, 72 k-points): 11 s on 4 vCPUs (AMD EPYC).", "Together these used 4.7 vCPU-hours.", "Its runs, timed or not, include those on the perfect crystal, but not any shared ones behind its element's energy."]}}